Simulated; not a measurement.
{"formula": "Zn(AsF6)F", "space_group": "Imma", "property": "electric field gradients and quadrupole couplings", "method": {"name": "r²SCAN", "program": "dft", "known_error": "In our tests on 74 crystals, 83 quadrupole couplings of various elements lay typically 10% from the measured ones, and within 25% four times in five, though small ones can be far off."}, "notes": ["The gradients are for atoms at rest. Vzz is the tensor's principal value of largest size. A coupling is the size of eQVzz/h, for the isotope's tabulated quadrupole moment Q (Stone, IAEA, INDC(NDS)-0833, 2021). A site's number counts its element's sites in the structure's order.", "The remaining notes are on the crystal's structure and ground state.", "The gap of a halide in r²SCAN is typically 25 to 35% too narrow, by our tests."], "values": {"sites": {"Zn": {"Vzz_1e21_V_per_m2": -10.1, "asymmetry": 0.0, "isotope": "67Zn", "quadrupole_coupling_size_MHz": 29.8, "highest_NQR_line_MHz": 8.94}, "As": {"Vzz_1e21_V_per_m2": -9.09, "asymmetry": 0.1, "Vzz_axis": "towards a neighbouring F", "isotope": "75As", "quadrupole_coupling_size_MHz": 68.4, "highest_NQR_line_MHz": 34.2}, "F1": {"Vzz_1e21_V_per_m2": 13.2, "asymmetry": 0.27}, "F2": {"Vzz_1e21_V_per_m2": 21.9, "asymmetry": 0.0}, "F3": {"Vzz_1e21_V_per_m2": 19.6, "asymmetry": 0.13}}}, "structure": {"cell": {"a": 7.064, "b": 10.792, "c": 6.656}, "sites": [["Zn", "4c", 0.25, 0.25, 0.25], ["As", "4a", 0, 0, 0], ["F", "4e", 0, 0.25, 0.3457], ["F", "8h", 0, 0.0249, 0.7475], ["F", "16j", 0.1768, 0.1141, 0.0288]], "relaxed_in": "r²SCAN", "starting_structure": "a guess, made by putting other elements into another crystal's structure, and relaxing or resizing it with learned potentials"}, "ground_state": {"method": "r²SCAN", "program": "dft", "energy_above_hull_meV_per_atom": 1, "magnetic_order": "none"}, "notes_on_the_results": {"notes": ["Among the atoms of As, Vzz lies along 2 different directions.", "By Löwdin's projections, As's p orbital along the axis of Vzz holds 0.56 electrons, and the two across it 0.56 each on average. These counts move charge from anions to cations, so they compare only between sites with like neighbours, and to about 0.03 electron. In our tests an imbalance of under 0.2 electron followed the gradient poorly."]}, "run_times": {"this_property": ["r²SCAN single point with electric field gradients (18 atoms, 144 k-points): 17 s on 4 vCPUs (AMD EPYC).", "r²SCAN single point (18 atoms, 144 k-points): 17 s on 4 vCPUs (AMD EPYC).", "Together these used 2.3 vCPU-minutes."]}}